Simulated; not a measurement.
{"series": "Exchange of I in MI4 with HF, in the gas", "what_changes": "the central atom, M", "about": "These values are gathered from the members' own records, and the series may have further members that aren't given here. A pair of members is compared in the methods that have both. The methods disagree on it if two put it in opposite orders, each by more than any stated margin, and it's otherwise too close to tell if one is within that margin. Signs are counted likewise. A percentage is null where the mean size is within the margin. Agreement between methods doesn't show that they're right.", "quantities": [{"quantity": "the reaction's enthalpy at 298 K, in kJ/mol", "methods_and_checks": ["Single points, in Gaussian bases, on PBE0-D3(BJ) structures, with shared vibrational and spin–orbit terms. CCSD(T) is in a triple-zeta basis, with MP2's correction to quadruple zeta. A member may never have been made. The check that follows covers only the members that are marked as within it. On 30 measured exchange enthalpies (nearly all the mean, per ligand, of replacing all of a centre's halides, methyls or hydrides with HF or water), ωB97M-V is off by a mean of 5 kJ/mol (11%), and passes the marks that were set beforehand."], "members": [{"member": "TiI4", "note": "ωB97M-V's reaction energy is 25 kJ/mol below CCSD(T)'s -6 (both electronic), so the main value is unsure.", "ωB97M-V": -39.7, "PBE0-D3(BJ)": -22.1, "r²SCAN-D4": -34.9, "ωB97M(2)": -7.8, "CCSD(T)": -14.3}, {"member": "ZrI4", "ωB97M-V": -38.8, "PBE0-D3(BJ)": -22.4, "r²SCAN-D4": -34.8, "ωB97M(2)": -23.5, "CCSD(T)": -18.3}, {"member": "HfI4", "note": "It's within the check.", "ωB97M-V": -41.2, "PBE0-D3(BJ)": -27.1, "r²SCAN-D4": -42.1, "ωB97M(2)": -26.5, "CCSD(T)": -32.3}, {"member": "SiI4", "note": "It's within the check.", "ωB97M-V": -57.9, "PBE0-D3(BJ)": -40.5, "r²SCAN-D4": -59.2, "ωB97M(2)": -52.0, "CCSD(T)": -53.6}, {"member": "GeI4", "note": "It's within the check.", "ωB97M-V": 19.5, "PBE0-D3(BJ)": 33.4, "r²SCAN-D4": 15.7, "ωB97M(2)": 24.0, "CCSD(T)": 28.9}, {"member": "SnI4", "ωB97M-V": 50.2, "PBE0-D3(BJ)": 63.2, "r²SCAN-D4": 44.9, "ωB97M(2)": 55.0, "CCSD(T)": 59.1}], "agreement": {"margin": 4.0, "all methods": {"on_each_member's_sign": {"agree": 6, "disagree": 0}, "on_each_pair's_order": {"agree": 12, "disagree": 0, "too_close_to_tell": 3}}, "PBE0-D3(BJ) against ωB97M-V": {"on_each_member's_sign": {"agree": 6, "disagree": 0}, "on_each_pair's_order": {"agree": 12, "disagree": 0, "too_close_to_tell": 3}, "mean_difference": 15.4, "mean_absolute_difference_as_percent_of_the_mean_size": 37.4, "mean_absolute_difference_in_changes_between_members_as_percent_of_their_mean_size": 4.9}, "r²SCAN-D4 against ωB97M-V": {"on_each_member's_sign": {"agree": 6, "disagree": 0}, "on_each_pair's_order": {"agree": 12, "disagree": 0, "too_close_to_tell": 3}, "mean_difference": -0.417, "mean_absolute_difference_as_percent_of_the_mean_size": 8.1, "mean_absolute_difference_in_changes_between_members_as_percent_of_their_mean_size": 10.3}, "ωB97M(2) against ωB97M-V": {"on_each_member's_sign": {"agree": 6, "disagree": 0}, "on_each_pair's_order": {"agree": 12, "disagree": 0, "too_close_to_tell": 3}, "mean_difference": 12.8, "mean_absolute_difference_as_percent_of_the_mean_size": 31.2, "mean_absolute_difference_in_changes_between_members_as_percent_of_their_mean_size": 24.5}, "CCSD(T) against ωB97M-V": {"on_each_member's_sign": {"agree": 6, "disagree": 0}, "on_each_pair's_order": {"agree": 12, "disagree": 0, "too_close_to_tell": 3}, "mean_difference": 12.9, "mean_absolute_difference_as_percent_of_the_mean_size": 31.3, "mean_absolute_difference_in_changes_between_members_as_percent_of_their_mean_size": 19.5}}}, {"quantity": "the saddle point's enthalpy over the separate reactants at 298 K, in kJ/mol", "methods_and_checks": ["Single points, in Gaussian bases, on PBE0-D3(BJ) structures, with shared vibrational and spin–orbit terms. CCSD(T) is in a triple-zeta basis, with MP2's correction to quadruple zeta. A member may never have been made. The check that follows covers only the members that are marked as within it. A check on 9 measured activation energies (of β-hydride elimination from alkyls of B, Al and Ga, and of the decay of SiH4, Si2H6 and GeH4) missed its marks, as only 5 gave a saddle in PBE0. With ωB97M-V added for such saddles, 9 of the same cases give one, and ωB97M-V is off by a mean of 10 kJ/mol (6.3%), and most on Si2H6, whose saddle lies under its products. Its changes between like molecules are 83% off, and too few are clear for a verdict. Any complex of the two reactants isn't calculated here. Where a Lewis acid meets a base such as NH3 or H2O, the barrier from their complex can be higher by 100 kJ/mol or more."], "members": [{"member": "TiI4", "note": "ωB97M-V's reaction energy is 25 kJ/mol below CCSD(T)'s -6 (both electronic), so the main value is unsure.", "ωB97M-V": 34.0, "PBE0-D3(BJ)": 30.9, "r²SCAN-D4": 19.9, "ωB97M(2)": 50.3, "CCSD(T)": 46.0}, {"member": "ZrI4", "ωB97M-V": 4.8, "PBE0-D3(BJ)": 5.4, "r²SCAN-D4": -5.5, "ωB97M(2)": 15.0, "CCSD(T)": 17.7}, {"member": "HfI4", "ωB97M-V": 5.7, "PBE0-D3(BJ)": 5.4, "r²SCAN-D4": -5.7, "ωB97M(2)": 15.7, "CCSD(T)": 14.7}, {"member": "SiI4", "ωB97M-V": 120.1, "PBE0-D3(BJ)": 118.7, "r²SCAN-D4": 108.9, "ωB97M(2)": 129.3, "CCSD(T)": 132.3}, {"member": "GeI4", "ωB97M-V": 122.3, "PBE0-D3(BJ)": 118.9, "r²SCAN-D4": 105.8, "ωB97M(2)": 130.2, "CCSD(T)": 137.0}, {"member": "SnI4", "ωB97M-V": 87.5, "PBE0-D3(BJ)": 85.4, "r²SCAN-D4": 68.6, "ωB97M(2)": 94.0, "CCSD(T)": 99.0}], "agreement": {"margin": 4.0, "all methods": {"on_each_member's_sign": {"agree": 4, "disagree": 2}, "on_each_pair's_order": {"agree": 13, "disagree": 0, "too_close_to_tell": 2}}, "PBE0-D3(BJ) against ωB97M-V": {"on_each_member's_sign": {"agree": 6, "disagree": 0}, "on_each_pair's_order": {"agree": 13, "disagree": 0, "too_close_to_tell": 2}, "mean_difference": -1.62, "mean_absolute_difference_as_percent_of_the_mean_size": 2.9, "mean_absolute_difference_in_changes_between_members_as_percent_of_their_mean_size": 3.0}, "r²SCAN-D4 against ωB97M-V": {"on_each_member's_sign": {"agree": 4, "disagree": 2}, "on_each_pair's_order": {"agree": 13, "disagree": 0, "too_close_to_tell": 2}, "mean_difference": -13.7, "mean_absolute_difference_as_percent_of_the_mean_size": 22.0, "mean_absolute_difference_in_changes_between_members_as_percent_of_their_mean_size": 6.3}, "ωB97M(2) against ωB97M-V": {"on_each_member's_sign": {"agree": 6, "disagree": 0}, "on_each_pair's_order": {"agree": 13, "disagree": 0, "too_close_to_tell": 2}, "mean_difference": 10.0, "mean_absolute_difference_as_percent_of_the_mean_size": 16.1, "mean_absolute_difference_in_changes_between_members_as_percent_of_their_mean_size": 5.8}, "CCSD(T) against ωB97M-V": {"on_each_member's_sign": {"agree": 6, "disagree": 0}, "on_each_pair's_order": {"agree": 13, "disagree": 0, "too_close_to_tell": 2}, "mean_difference": 12.1, "mean_absolute_difference_as_percent_of_the_mean_size": 19.3, "mean_absolute_difference_in_changes_between_members_as_percent_of_their_mean_size": 3.3}}}]}